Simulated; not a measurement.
{"formula": "V6O13", "space_group": "C2/m", "property": "relaxed structure and ground state", "method": {"name": "vdW-DF2", "program": "VASP 6.6.1", "in_general": "The crystal is relaxed with density functional theory in VASP, a plane-wave PAW code, using vdW-DF2, a nonlocal van der Waals functional, with spin. DFT starts from a learned potential's guess (PET-MAD or PET-OMat) where that lies near the starting structure, and from the starting structure too where the guess goes far. A few collinear magnetic orders are tried wherever a moment survives, and the relaxation keeps the starting symmetry unless such an order lowers it. All this is at 0 K, for perfectly ordered crystals, without zero-point energy, spin–orbit coupling or a Hubbard U. VASP gives the energies, forces and stresses, and our own optimiser moves the atoms and the cell, with the stress corrected for the finite cutoff.", "caveats": ["This functional's exchange is a GGA's, which makes a magnetic insulator's gap far too narrow, or closes it. In our test rev-vdW-DF2 gave NiCl₂ 1.0 eV, where HSE06 gave 4.2.", "The ground state's runs didn't search the filling of the open d or f shell, so a state of lower energy, perhaps with a gap, may have been missed."]}, "notes": ["This functional's exchange is a GGA's, which makes a magnetic insulator's gap far too narrow, or closes it. In our test rev-vdW-DF2 gave NiCl₂ 1.0 eV, where HSE06 gave 4.2."], "caution": "Some of these results are doubtful; see the notes after them.", "structure": {"cell": {"a": 12.16, "b": 3.715, "c": 10.477, "beta": 100.77}, "sites": [["V", "4i", 0.0874, 0, 0.6419], ["V", "4i", 0.1458, 0, -0.0017], ["V", "4i", 0.2076, 0, 0.359], ["O", "2a", 0, 0, 0], ["O", "4i", 0.063, 0, 0.4055], ["O", "4i", 0.112, 0, 0.8056], ["O", "4i", 0.1746, 0, 0.1972], ["O", "4i", 0.2529, 0, 0.5975], ["O", "4i", 0.3197, 0, 0.9989], ["O", "4i", 0.3782, 0, 0.3828]], "relaxed_in": "vdW-DF2", "starting_structure": "a measured one from the Crystallography Open Database", "before_relaxation": {"space_group": "C2/m", "cell": {"a": 11.922, "b": 3.68, "c": 10.138, "beta": 100.87}, "sites": [["V", "4i", 0.0874, 0, 0.6369], ["V", "4i", 0.1482, 0, 0.0004], ["V", "4i", 0.2132, 0, 0.3651], ["O", "2a", 0, 0, 0], ["O", "4i", 0.0626, 0, 0.4086], ["O", "4i", 0.114, 0, 0.8031], ["O", "4i", 0.1782, 0, 0.2006], ["O", "4i", 0.251, 0, 0.5923], ["O", "4i", 0.3212, 0, 0.9948], ["O", "4i", 0.3819, 0, 0.3878]]}}, "values": {"volume_Å3_per_atom": 12.24, "density_g_per_cm3": 3.67, "formation_energy_eV_per_atom": -2.661, "band_gap_eV": 0.0, "magnetic_order": "ferromagnetic", "net_spin_moment_μB_per_formula_unit": 4.0, "largest_atomic_spin_moment_μB": 0.77}, "measured": ["Measured at an unlisted temperature: a = 11.922 Å, b = 3.680 Å, c = 10.138 Å and β = 100.87° (Dernier, Materials Research Bulletin 9, 955, 1974; COD 1542187). The relaxed volume is 6.4% larger. In the measured cell, the relaxed fractional coordinates put every atom within 0.09 Å of its measured place."], "notes_on_the_results": {"notes": ["Relaxed V₆O₁₃: space group C2/m, 19 atoms in the primitive cell, 12.24 Å³ per atom, 3.67 g/cm³", "Neighbours: V1 has 6 O (5 at 1.68 to 2.15 and 1 at 2.44 Å) [VO₆ octahedron, uneven bonds, angles 74 to 105°]. V2 has 6 O at 1.78 to 2.11 Å [VO₆ octahedron, uneven bonds, angles 77 to 103°]. V3 has 6 O (1 at 1.67, 4 at 1.91 to 2.04 and 1 at 2.46 Å) [VO₆ octahedron, uneven bonds, angles 76 to 104°]. O1 has 2 V at 1.78 Å (180° apart). O2 has 3 V (1 at 1.80, 1 at 1.91 and 1 at 2.44 Å, the nearest two 150° apart). O3 and O4 have 2 V (1 at 1.67 to 1.68 and 1 at 1.98 to 2.05 Å) (176 to 178° apart). O5 has 4 V (2 at 1.95, 1 at 2.15 and 1 at 2.46 Å). O6 and O7 have 3 V at 1.90 to 2.11 Å. The shortest V–V distance is 3.11 Å.", "Formation energy: −2.661 eV per atom, from bcc V (space group Im-3m) and O₂ molecules.", "Magnetism: undecided, since the lowest states are too close to rank with confidence. One has opposed spins and no net moment, and the results here are for another, which is ferromagnetic, with a net moment of 4.00 μB per formula unit (μ₀M = 0.201 T). The pairs that O bridges at over 140° are V–O–V at 3.55 to 3.72 Å (144 to 180°). The moments within atomic spheres, whose radii are about 0.4 of each atom's shortest bond and so grow with it, are V1 0.36, V2 0.77, V3 0.48, O1 −0.11, O2 −0.05, O3 −0.04, O4 −0.05, O6 −0.06 μB.", "This is the lowest state found from 46 collinear starts. On the structure relaxed from parallel spins, rougher runs with fewer k-points give the states these energies in meV per magnetic atom, by the share of pairs that are opposed: parallel, −53; none of V1–V3 at 3.12 Å, all of V1–V1 at 3.34 Å, none of V1–V2 at 3.64 Å and none of V2–V3 at 3.69 Å, −51; all of V1–V3 at 3.12 Å, none of V1–V1 at 3.34 Å, none of V1–V2 at 3.64 Å and none of V2–V3 at 3.69 Å, −51; no moments, 0. With each relaxed and with the full k-points, the best other state lies 0.5 meV per magnetic atom higher. The list leaves out further states, from −50 up. The atoms that count as magnetic here are 2/3 of the V.", "Band gap (vdW-DF2): none, so it is a metal. The density of states at the Fermi level, averaged over about 0.1 eV, is 0.39 per eV per atom. Its spin polarisation is 99%, in favour of the majority spin. It is a half-metal: the minority spin has a gap of 1.95 eV, with the Fermi level 1.83 eV above the gap's lower edge."]}, "run_times": {"this_calculation": ["VASP, vdW-DF2 single point, 59 runs: from 78 s (19 atoms, 80 k-points, light settings) to 98 min (38 atoms, 108 k-points, spin-polarised) on 32 vCPUs, summing to 9.5 h.", "The learned potential PET-OMat, finite-difference Hessian to precondition DFT's relaxation, 18 runs: from 8 s (19 atoms) to 18 s (38 atoms) on 4 vCPUs, summing to 4.2 min.", "VASP, vdW-DF2 relaxation, 18 runs: from 18 min (19 atoms, 96 k-points, 7 steps) to 4.4 h (38 atoms, 48 k-points, spin-polarised, 9 steps) on 32 vCPUs, summing to 35 h.", "VASP, vdW-DF2 relaxation, unconverged, 3 runs (19 atoms, spin-polarised, 26 steps): from 3.0 h (80 k-points) to 4.5 h (96 k-points) on 32 vCPUs, summing to 11 h.", "VASP, vdW-DF2 single point with band energies (19 atoms, 216 k-points, bands at 211 k-points, spin-polarised): 30 min on 32 vCPUs (Intel Xeon).", "Together these used 1792 vCPU-hours."]}}